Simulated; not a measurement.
{"formula": "Li5AuO4", "space_group": "C2/m", "property": "relaxed structure and formation energy", "method": {"name": "r²SCAN", "program": "our DFT code", "known_error": "On oxides and halides in our tests, it missed measured formation enthalpies by 0.07 eV per atom and volumes by 1% on average. Its competing phases and elements may have used any of our builds. Put on one zero, their energies agreed within 0.13 meV per atom in nine of ten, but about one magnetic run in fifty ended in another state."}, "notes": ["A learned potential took the relaxation's first steps, and DFT finished it. No distortion of lower symmetry was looked for, except any that an order of spins or orbitals brings, so the crystal may be unstable against one.", "The values with spin–orbit coupling rest on a further run, with no atom moved. All the others leave it out. In our tests on six compounds, our DFT code and VASP differed by 0.01 eV per atom on average in the coupling's effect on the formation energy.", "The hull is built from a list of measured and predicted phases of these elements, in the same method. Most of those were relaxed by a learned potential and then loosely by DFT, which in a few left the potential's cell as it was.", "In our tests the cohesive energies of 22 transition metals missed by 0.4 eV per atom on average, and a compound carries its elements' errors in proportion.", "A label such as Li1 counts that element's sites, in the structure's order.", "The formation energy is relative to bcc Li, fcc Au and O₂ molecules.", "The relaxed crystal is itself among the listed phases, one from the Materials Project.", "In our tests on compounds of Rh, Ir, Pd, Pt or Au with oxygen or a halogen, the gap in r²SCAN was typically 30 to 50% narrower than HSE06's, which may itself be too wide."], "structure": {"cell": {"a": 4.69, "b": 9.443, "c": 4.686, "beta": 102.51}, "sites": [["Li", "2a", 0, 0, 0], ["Li", "4g", 0, 0.2806, 0], ["Li", "4h", 0, 0.2092, 0.5], ["Au", "2d", 0, 0.5, 0.5], ["O", "8j", 0.2442, 0.3526, 0.7498]], "relaxed_in": "r²SCAN", "before_relaxation": {"source": "a calculated one from the Materials Project", "space_group": "C2/m", "cell": {"a": 4.688, "b": 9.411, "c": 4.682, "beta": 102.61}, "sites": [["Li", "2a", 0, 0, 0], ["Li", "4g", 0, 0.2827, 0], ["Li", "4h", 0, 0.208, 0.5], ["Au", "2d", 0, 0.5, 0.5], ["O", "8j", 0.2456, 0.352, 0.7507]]}}, "values": {"formation_energy_eV_per_atom": -1.664, "energy_above_hull_meV_per_atom": 0, "cohesive_energy_eV_per_atom": 3.93, "band_gap_eV": 2.44, "gap_is_direct": true, "least_direct_gap_eV": 2.44, "density_g_per_cm3": 4.85, "volume_Å3_per_atom": 10.13, "magnetic_order": "none", "formation_energy_with_spin_orbit_eV_per_atom": -1.674, "band_gap_with_spin_orbit_eV": 2.46, "least_direct_gap_with_spin_orbit_eV": 2.46, "dimensions_of_bonding": 3, "is_polar": false, "nearest_neighbours_Å": {"Li–O": 1.93, "Au–O": 2.01}, "neighbours": {"Li1": "4 O at 2.04 Å [LiO₄ square, angles 86 to 94°]", "Li2": "4 O (2 at 1.93 and 2 at 1.95 Å) [LiO₄, with angles of 99, 103 and 139°]", "Li3": "4 O (2 at 1.94 and 2 at 1.98 Å) [LiO₄, with angles of 94, 102 and 145°]", "Au": "4 O at 2.01 Å [AuO₄ square]", "O": "5 Li at 1.93 to 2.04 Å and 1 Au at 2.01 Å"}, "shortest_distances_of_other_pairs_Å": {"Li–Li": 2.42, "Li–Au": 2.75}, "lowest_mixture_of_other_formulas": [{"formula": "Li3AuO3", "space_group": "P4_2/mnm", "share_of_atoms": 0.7, "formation_energy_eV_per_atom": -1.503, "structure_is_from": "the Materials Project"}, {"formula": "Li2O", "space_group": "Fm-3m", "share_of_atoms": 0.3, "formation_energy_eV_per_atom": -1.982, "structure_is_from": "the Materials Project"}], "energy_above_that_mixture_meV_per_atom": -17}, "notes_on_the_results": {"notes": ["Through its 4 O, Li1 shares edges with 2 Li and 2 Au, and corners with 12 Li (Li–O–Li 101 to 179°). Through its 4 O, Li2 shares edges with 5 Li, and corners with 6 Li (Li–O–Li 97 to 142°) and 4 Au. Through its 4 O, Li3 shares edges with 4 Li and 1 Au, and corners with 8 Li (Li–O–Li 97 to 179°) and 2 Au. Through its 4 O, Au shares edges with 4 Li, and corners with 12 Li.", "Another structure of this formula, one from the Materials Project in space group Fddd, is level with the crystal, and has nearly the same volume.", "No moments survive from a start with parallel spins.", "The band gap is direct, at the zone-boundary point k = (0, 1, 0.5). Here k is in the reciprocal axes of the conventional cell."]}, "run_times": {"relaxation_and_ground_state": ["The learned potential PET-MAD, first guess at the structure, which DFT may not use (10 atoms): 9 s on 4 vCPUs (Intel Xeon).", "Our DFT code, r²SCAN single point, 3 runs (10 atoms): from 8 s (80 k-points) to 21 s (420 k-points) on 4 vCPUs (Intel Xeon), summing to 42 s.", "Our DFT code, r²SCAN relaxation (10 atoms, 96 k-points, 6 steps): 15 s on 4 vCPUs (Intel Xeon).", "Our DFT code, r²SCAN single point with band energies, 3 runs (10 atoms, 96 k-points): from 10 s (bands at 18 k-points) to 21 s (bands at 194 k-points) on 4 vCPUs (Intel Xeon), summing to 42 s.", "Our DFT code, r²SCAN+SOC single point with band energies (10 atoms, 80 k-points, bands at 10 k-points): 6 s on 16 vCPUs (Intel Xeon).", "Together these used 8.8 vCPU-minutes."]}}